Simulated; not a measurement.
{"material": "amorphous SiO₂/largely crystalline HfO₂ with an oxide layer of 50% Dy and 50% Ra", "family": "dipole layers between amorphous silica and largely crystalline hafnia", "design": {"dopant": "Dy", "codopant": "Ra", "share": 50}, "added_cations_1e14_per_cm2": {"Dy": 3.63, "Ra": 3.63}, "method": "Learned potentials made this structure. NEP89 quenched the two films, and PET-MAD relaxed them, and then, with every mass set to 25 u, melted the middle of the stack at 5000 K, held it at 3200 K for 4.5 ps, cooled it to 1400 K in 9 ps and then to 100 K, and relaxed it. r²SCAN in our DFT code at 500 eV (PAW, Γ point, dipole correction) then relaxed it for up to 12 steps, towards 0.12 eV/Å. Atoms tagged 0 stayed where the potentials put them, and those tagged 2 moved as one body. The undoped stacks' and crystalline oxides' values were calculated beforehand in our DFT code, with the same PAW files. A threshold shift is the vacuum step of a blank, which is the same stack with a layer of HfO₂, less this stack's. The learned potential is poor for open 4f shells, so it melted Y in place of Dy, and only the DFT relaxation tells the two apart. There Dy is trivalent, with its 4f electrons held in the core, so their levels are left out of the gap.", "check_against_measurements": "This method missed its check: for six elements, differences between mean shifts were 0.32 V off, where 0.25 was allowed and predicting no change gives 0.44. That supports a large change's direction, and not its size. The other quantities are unchecked. Measured with Dy alone, in other stacks: about −0.25 V from a 1 nm cap, of which an unknown share reached the interface (Van Elshocht et al., Journal of Vacuum Science and Technology B 27, 209, 2009). No measured shift was compared for Ra.", "limits": "There is no silicon channel, gate metal or fixed charge, and the layer was put at the interface by hand. The potentials have no explicit long-range electrostatics. PET-MAD's energies favour large dipoles more than r²SCAN's do, so it probably exaggerates differences between layers. The slab's free faces can set its gap. The melt's height is fixed by an assumed volume for each oxide, which the added thickness mostly repeats.", "note": "This is one small glass. Its step scatters from glass to glass by 0.6 to 1.2 V, depending on the layer, so only the mean of many is a prediction. A state's shares are as our DFT code divides it among the atoms, and another division would give other shares.", "caution": "Some of these results are doubtful; see the notes after them.", "zero_of_the_shifts": "The blank only adds HfO₂ to HfO₂, which should shift nothing, yet its vacuum step lies 0.26 ± 0.05 V from that of the stack with no layer, for an unknown cause. So the zero of these shifts is unsure by about that much, and those from the blank were mostly more negative than the measured ones.", "threshold_shift_of_all_cells_V": {"mean": -0.805, "standard_error": 0.084, "cells": 126, "mean_from_the_stack_with_no_layer": -0.534}, "r2SCAN": {"vacuum_step_hafnia_less_silica_eV": -1.95, "slab_gap_eV": 3.694, "highest_filled_state_shares": {"O": 0.93, "Si": 0.01, "Hf": 0.03, "Dy": 0.01, "Ra": 0.03}, "lowest_empty_state_shares": {"O": 0.39, "Si": 0.0, "Hf": 0.61, "Dy": 0.0, "Ra": 0.0}, "threshold_shift_V": 0.109, "largest_force_left_eV_per_angstrom": 0.089, "dopants": {"Dy": {"effective_coordination_number": 5.25, "oxygen_bond_angstrom": 2.273, "share_of_its_oxygens_on_Si": 0.59, "share_of_its_oxygens_on_Hf": 0.41}, "Ra": {"effective_coordination_number": 7.44, "oxygen_bond_angstrom": 2.852, "share_of_its_oxygens_on_Si": 0.34, "share_of_its_oxygens_on_Hf": 0.69}}, "Si_O_Si_bridges": 42, "oxygens_on_one_Si": 12, "O_O_bonds": 0}, "structure_from_the_learned_potentials": {"cell_angstrom": [10.5, 10.5, 30.0], "elements": "O Si O Si O O Si Si O Si O Si O O O O Si O O O O Si Si O O O Si O O O O O Si O O O O Si O O O O Si O O Si Si Si O O O Si O O Si O O O O O O Si Si O O O O O Si Si Si Si O Hf O O Hf O O O Hf Hf O O O Hf O Hf O Hf O O Hf O O O O Hf O O O O O Hf Hf O O Hf Hf O O Hf Hf O Hf O O Hf O O O O O O O O Hf O Hf O Hf O O O O O O Hf O O O Hf Hf Hf O Dy O Ra O O O O Ra Dy Dy Ra O Dy O Ra O O", "tags": "001110000111110001010111100110010101011101101011111100110110000000000011112222222112121111212222121111112121222222222121111222211122121211112111111111111111111111", "positions_angstrom": [[10.264, 2.8, 5.561], [2.263, 7.018, 7.105], [4.198, 5.35, 13.149], [7.907, 7.992, 15.429], [3.322, 9.643, 12.245], [3.798, 2.827, 8.35], [10.419, 5.594, 7.6], [8.931, 3.667, 6.069], [3.517, 6.931, 6.102], [4.715, 8.971, 11.801], [4.128, 1.085, 10.097], [3.489, 2.576, 9.925], [7.696, 3.844, 11.303], [4.255, 7.809, 10.771], [2.628, 7.058, 8.686], [5.298, 7.05, 7.926], [6.586, 6.3, 8.518], [2.371, 0.092, 18.865], [7.691, 7.498, 8.583], [8.73, 6.306, 10.658], [1.378, 5.684, 6.922], [1.992, 10.458, 12.511], [9.37, 6.094, 17.061], [9.183, 2.268, 9.973], [0.819, 10.418, 11.31], [4.754, 1.205, 6.409], [3.985, 2.627, 6.746], [9.537, 5.729, 18.725], [2.497, 1.503, 12.67], [5.816, 10.239, 8.379], [1.142, 0.468, 6.191], [8.91, 7.66, 16.759], [9.658, 3.0, 8.631], [1.912, 2.576, 10.386], [2.437, 2.69, 6.197], [2.063, 3.996, 12.643], [10.167, 6.987, 8.377], [7.384, 5.456, 11.147], [4.151, 3.656, 10.966], [7.656, 6.568, 14.789], [7.506, 3.908, 5.283], [1.584, 8.166, 10.637], [5.618, 0.485, 9.829], [3.308, 9.922, 7.501], [0.018, 2.333, 12.49], [5.055, 7.336, 6.339], [0.648, 9.352, 10.06], [9.043, 7.4, 9.482], [6.306, 5.67, 9.961], [7.931, 1.387, 12.306], [9.597, 8.814, 10.084], [3.363, 4.728, 11.959], [1.452, 8.335, 6.597], [1.031, 9.946, 8.597], [2.828, 7.208, 10.256], [6.675, 1.685, 9.997], [5.306, 8.948, 6.115], [2.666, 5.793, 10.957], [6.825, 5.882, 12.546], [5.923, 6.235, 5.473], [10.247, 4.506, 8.783], [1.723, 9.815, 7.176], [6.281, 4.722, 6.044], [6.855, 5.044, 7.534], [4.933, 3.802, 6.116], [8.547, 2.899, 7.452], [9.44, 5.187, 6.379], [0.447, 2.175, 8.046], [0.943, 2.064, 6.476], [4.836, 10.209, 7.073], [1.482, 2.635, 11.981], [7.87, 2.253, 10.938], [0.202, 2.973, 17.582], [0.714, 9.658, 18.416], [0.685, 6.482, 24.653], [0.68, 8.924, 24.715], [9.435, 2.536, 24.292], [2.431, 6.531, 22.695], [4.18, 6.481, 24.652], [2.432, 1.284, 22.711], [2.431, 7.777, 24.284], [5.88, 1.731, 16.983], [9.181, 3.253, 19.868], [9.431, 9.256, 22.902], [2.13, 8.087, 17.749], [5.934, 2.536, 24.292], [9.587, 1.828, 15.026], [7.723, 4.251, 18.803], [10.391, 8.179, 19.598], [2.477, 1.12, 20.596], [5.928, 6.535, 22.694], [9.628, 0.471, 18.883], [0.684, 5.119, 23.177], [2.432, 4.002, 22.895], [7.683, 8.924, 24.717], [0.682, 3.681, 24.711], [7.684, 0.592, 20.923], [9.432, 7.78, 24.285], [2.446, 5.038, 18.53], [5.104, 7.954, 19.279], [5.663, 0.531, 18.729], [8.234, 4.993, 16.853], [4.486, 3.123, 17.476], [9.399, 6.74, 20.625], [4.182, 10.37, 23.193], [6.248, 3.133, 19.799], [9.435, 6.532, 22.698], [0.542, 4.052, 19.242], [7.683, 10.372, 23.195], [5.934, 4.006, 22.898], [7.683, 1.239, 24.67], [2.433, 2.534, 24.293], [0.682, 10.371, 23.194], [9.436, 4.002, 22.893], [7.686, 5.118, 23.174], [0.686, 1.237, 24.669], [4.18, 8.922, 24.713], [9.582, 1.432, 20.637], [4.183, 1.236, 24.668], [1.036, 2.555, 20.398], [4.344, 5.445, 20.907], [7.756, 5.329, 20.861], [0.675, 0.077, 21.071], [5.933, 9.26, 22.905], [7.686, 3.681, 24.708], [5.933, 1.288, 22.711], [5.931, 7.778, 24.284], [3.88, 2.536, 20.334], [2.234, 6.309, 16.971], [7.691, 7.84, 20.723], [4.182, 5.118, 23.176], [2.431, 9.257, 22.902], [6.039, 5.451, 18.798], [9.433, 1.283, 22.712], [4.17, 0.027, 21.109], [7.68, 6.484, 24.648], [0.351, 5.936, 16.404], [4.461, 4.109, 19.224], [0.521, 5.42, 20.92], [7.652, 2.642, 17.604], [4.182, 3.679, 24.709], [9.321, 1.489, 16.919], [5.75, 1.328, 20.536], [6.065, 6.624, 20.508], [5.791, 9.906, 11.034], [9.662, 0.445, 13.34], [1.184, 10.147, 13.853], [2.637, 7.659, 20.486], [3.869, 6.852, 16.042], [0.292, 10.478, 16.709], [8.344, 9.226, 14.457], [5.412, 8.65, 13.235], [8.007, 3.841, 14.159], [5.525, 6.663, 14.122], [6.35, 10.397, 14.614], [7.592, 9.272, 18.638], [6.388, 8.428, 16.01], [4.472, 8.724, 17.251], [4.634, 0.12, 16.174], [2.254, 1.636, 15.624], [6.103, 2.054, 15.018], [7.578, 0.399, 16.54]]}, "structure_after_r2SCAN": {"cell_angstrom": [10.5, 10.5, 30.0], "elements": "O Si O Si O O Si Si O Si O Si O O O O Si O O O O Si Si O O O Si O O O O O Si O O O O Si O O O O Si O O Si Si Si O O O Si O O Si O O O O O O Si Si O O O O O Si Si Si Si O Hf O O Hf O O O Hf Hf O O O Hf O Hf O Hf O O Hf O O O O Hf O O O O O Hf Hf O O Hf Hf O O Hf Hf O Hf O O Hf O O O O O O O O Hf O Hf O Hf O O O O O O Hf O O O Hf Hf Hf O Dy O Ra O O O O Ra Dy Dy Ra O Dy O Ra O O", "tags": "001110000111110001010111100110010101011101101011111100110110000000000011112222222112121111212222121111112121222222222121111222211122121211112111111111111111111111", "positions_angstrom": [[10.264, 2.8, 5.561], [2.263, 7.018, 7.105], [4.258, 5.471, 13.159], [8.166, 8.198, 15.251], [3.432, 9.723, 12.158], [3.798, 2.827, 8.35], [10.419, 5.594, 7.6], [8.931, 3.667, 6.069], [3.517, 6.931, 6.102], [4.797, 8.98, 11.76], [4.182, 1.134, 10.117], [3.559, 2.634, 9.935], [7.774, 3.82, 11.245], [4.293, 7.825, 10.737], [2.628, 7.058, 8.686], [5.298, 7.05, 7.926], [6.586, 6.3, 8.518], [2.764, 0.405, 18.642], [7.691, 7.498, 8.583], [8.743, 6.289, 10.631], [1.378, 5.684, 6.922], [2.09, 10.498, 12.44], [9.75, 6.346, 16.856], [9.211, 2.204, 9.942], [0.873, 10.458, 11.279], [4.754, 1.205, 6.409], [3.985, 2.627, 6.746], [9.924, 6.019, 18.52], [2.523, 1.566, 12.573], [5.816, 10.239, 8.379], [1.142, 0.468, 6.191], [9.227, 7.882, 16.541], [9.658, 3.0, 8.631], [1.978, 2.698, 10.34], [2.437, 2.69, 6.197], [2.17, 4.028, 12.681], [10.167, 6.987, 8.377], [7.409, 5.41, 11.106], [4.228, 3.711, 10.981], [7.899, 6.786, 14.596], [7.506, 3.908, 5.283], [1.617, 8.193, 10.642], [5.654, 0.507, 9.82], [3.308, 9.922, 7.501], [0.036, 2.512, 12.32], [5.055, 7.336, 6.339], [0.659, 9.362, 10.064], [9.048, 7.405, 9.478], [6.306, 5.66, 9.955], [8.009, 1.344, 12.312], [9.617, 8.808, 10.089], [3.449, 4.797, 11.983], [1.452, 8.335, 6.597], [1.031, 9.946, 8.597], [2.853, 7.225, 10.253], [6.715, 1.693, 10.005], [5.306, 8.948, 6.115], [2.696, 5.818, 10.971], [6.898, 5.816, 12.524], [5.923, 6.235, 5.473], [10.247, 4.506, 8.783], [1.723, 9.815, 7.176], [6.281, 4.722, 6.044], [6.855, 5.044, 7.534], [4.933, 3.802, 6.116], [8.547, 2.899, 7.452], [9.44, 5.187, 6.379], [0.447, 2.175, 8.046], [0.943, 2.064, 6.476], [4.836, 10.209, 7.073], [1.537, 2.737, 11.918], [7.931, 2.219, 10.947], [0.622, 3.26, 17.428], [1.111, 9.941, 18.215], [1.107, 6.828, 24.451], [1.102, 9.27, 24.513], [9.857, 2.882, 24.09], [2.853, 6.877, 22.493], [4.603, 6.827, 24.45], [2.854, 1.629, 22.509], [2.853, 8.123, 24.082], [6.265, 2.003, 16.718], [9.592, 3.56, 19.693], [9.853, 9.602, 22.7], [2.514, 8.384, 17.553], [6.356, 2.882, 24.09], [10.12, 2.103, 14.919], [8.123, 4.514, 18.612], [10.763, 8.473, 19.391], [2.892, 1.417, 20.373], [6.351, 6.881, 22.492], [10.048, 0.785, 18.701], [1.106, 5.464, 22.974], [2.854, 4.347, 22.693], [8.105, 9.27, 24.515], [1.104, 4.026, 24.509], [8.098, 0.9, 20.739], [9.854, 8.125, 24.083], [2.837, 5.356, 18.348], [5.499, 8.245, 19.092], [6.058, 0.822, 18.512], [8.653, 5.209, 16.644], [4.93, 3.455, 17.262], [9.792, 7.035, 20.412], [4.604, 10.716, 22.991], [6.641, 3.448, 19.637], [9.857, 6.877, 22.496], [0.957, 4.354, 19.058], [8.105, 10.718, 22.993], [6.356, 4.352, 22.696], [8.105, 1.584, 24.468], [2.855, 2.879, 24.091], [1.104, 10.716, 22.991], [9.858, 4.348, 22.691], [8.108, 5.464, 22.972], [1.108, 1.582, 24.467], [4.602, 9.268, 24.511], [10.002, 1.744, 20.433], [4.606, 1.582, 24.466], [1.444, 2.851, 20.205], [4.765, 5.756, 20.73], [8.165, 5.618, 20.679], [1.101, 0.382, 20.887], [6.355, 9.606, 22.703], [8.108, 4.027, 24.505], [6.355, 1.633, 22.509], [6.354, 8.124, 24.082], [4.278, 2.827, 20.083], [2.592, 6.604, 16.785], [8.094, 8.12, 20.514], [4.604, 5.463, 22.974], [2.853, 9.602, 22.7], [6.457, 5.741, 18.591], [9.855, 1.628, 22.51], [4.579, 0.342, 20.917], [8.102, 6.829, 24.446], [0.725, 6.205, 16.192], [4.867, 4.417, 19.004], [0.928, 5.741, 20.745], [8.03, 2.884, 17.456], [4.604, 4.025, 24.507], [9.688, 1.753, 16.766], [6.16, 1.621, 20.295], [6.466, 6.918, 20.292], [5.87, 9.906, 10.984], [9.887, 0.607, 13.365], [1.35, 10.183, 13.807], [3.027, 7.99, 20.28], [4.257, 7.091, 15.932], [0.623, 10.692, 16.529], [8.593, 9.413, 14.252], [5.523, 8.683, 13.172], [8.558, 4.138, 13.993], [5.718, 6.738, 14.088], [6.649, 10.661, 14.345], [8.004, 9.568, 18.429], [6.712, 8.698, 15.885], [4.836, 9.043, 17.078], [5.009, 0.404, 15.947], [2.543, 1.932, 15.426], [6.476, 2.317, 14.784], [7.976, 0.698, 16.244]]}, "notes_on_the_results": {"known_limit": "Where our DFT code holds a lanthanide's 4f shell in the core, it uses pslibrary's PAW files with an added f projector. That projector was set by agreement with VASP, so a repeat in VASP isn't wholly independent. "}, "run_times": ["melt and quench of 2 cells with the learned potential PET-MAD, 64 runs (162 atoms): 3,016 to 5,166 s each on 4 vCPUs (AMD EPYC, Intel Xeon).", "r²SCAN relaxation in our DFT code, 126 runs (162 atoms): 286 to 3,027 s each on 16 vCPUs (AMD EPYC, Intel Xeon).", "HSE06 single point in our DFT code, 4 runs (162 atoms): 567 to 840 s each on 16 vCPUs (AMD EPYC)."]}